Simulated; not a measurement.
{"formula": "Ca5(PO4)3Br", "space_group": "P6_3/m", "property": "elastic stiffness", "method": {"name": "r²SCAN, from the stresses under strains of about 1% with the atoms relaxed, at 0 K", "program": "dft", "known_error": "In our tests of r²SCAN on semiconductors and insulators without moments, the bulk modulus was typically 6% from the measured one (167 crystals), and the shear modulus 4%, mostly too high (57)."}, "notes": ["The constants are the independent ones, in Voigt's notation, with x along a and y in the plane of a and b.", "The first three moduli are a polycrystal's, as Hill's means of Reuss's and Voigt's bounds, and they give the sound speeds and the Debye temperature. The hydrostatic bulk modulus is a single crystal's, in the limit of zero pressure. The minimum conductivity is Cahill's estimate of what vibrations alone would carry in the same solid fully disordered, at high temperature, and isn't the crystal's.", "An elastically stable crystal can still have unstable vibrations.", "The remaining notes are on the crystal's structure and ground state.", "The gap in r²SCAN is typically 20 to 30% too narrow, by our tests."], "structure": {"cell": {"a": 9.811, "c": 6.688}, "sites": [["Ca", "4f", "1/3", "2/3", 0.0055], ["Ca", "6h", 0.2706, 0.0207, 0.25], ["P", "6h", 0.4147, 0.3806, 0.25], ["O", "6h", 0.1422, 0.6404, 0.25], ["O", "6h", 0.5368, 0.1343, 0.25], ["O", "12i", 0.0852, 0.3583, 0.5642], ["Br", "2b", 0, 0, 0]], "relaxed_in": "r²SCAN", "starting_structure": "a calculated one from the Materials Cloud three-dimensional crystals database, as copied in the data set Massive Atomic Diversity"}, "values": {"bulk_modulus_GPa": 78.2, "shear_modulus_GPa": 43.0, "young_modulus_GPa": 109, "poisson_ratio": 0.27, "elastically_stable": true, "elastic_constants_GPa": {"C11": 121, "C12": 31.5, "C13": 62.7, "C33": 177, "C44": 42.1}, "density_g_per_cm3": 3.37, "hydrostatic_bulk_modulus_GPa": 74.9, "bulk_modulus_bounds_GPa": [74.9, 81.5], "shear_modulus_bounds_GPa": [42.6, 43.4], "universal_anisotropy_index": 0.18, "bulk_over_shear_modulus": 1.82, "young_moduli_along_x_y_z_GPa": [98.3, 98.3, 126], "linear_compressibilities_along_x_y_z_per_TPa": [5.96, 5.96, 1.42], "longitudinal_sound_speed_km_per_s": 6.34, "transverse_sound_speed_km_per_s": 3.57, "mean_sound_speed_km_per_s": 3.97, "debye_temperature_K": 500, "minimum_lattice_thermal_conductivity_W_per_m_K": 1.3}, "measured": ["Measured: density 3.376 g/cm³ (apatite, X-ray density, from lattice parameters)."], "ground_state": {"method": "r²SCAN", "program": "dft", "energy_above_hull_meV_per_atom": 0, "magnetic_order": "none"}, "run_times": {"this_property": ["r²SCAN relaxation in a fixed cell for the elastic constants, 3 runs (42 atoms, 45 k-points, 5 steps): 30 to 67 s each on 16 vCPUs, summing to 2.4 min.", "r²SCAN relaxation in a fixed cell for the elastic constants, 2 runs (42 atoms, 45 k-points): 34 s (2 steps) and 54 s (5 steps) on 4 vCPUs.", "Together these used 43 vCPU-minutes."]}}